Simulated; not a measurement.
{"formula": "ZnAl10O16", "space_group": "R3m", "property": "doping limits", "method": {"name": "r²SCAN supercells of the charged native defects, at one k-point, corrected for their size, and set against HSE06's band edges", "program": "VASP 6.6.1, with our DFT code for the band edges and the permittivity, and pydefect 0.10.1 for the correction", "known_error": "Where two crystals' limits differed by 0.75 eV or more, the one with the lower value had reached the higher measured carrier density in 26 of 26 p-type pairs, mostly against three oxides, and 36 of 47 n-type ones, and in wide gaps the limits can be too hopeful by 0.7 eV or more."}, "notes": ["The limits are from vacancies of Zn, Al and O; interstitial Zn, Al and O; the antisites O on Zn, O on Al, Zn on O, Al on O, Al on Zn and Zn on Al. Of the sites of Al and O, only three each were calculated. Net charges are in brackets, with any spin. With its electrons paired, each is taken at its usual charges, or, if it has none, at growing charges of both signs, up to one that is too great for it, and beyond 4 only as far as its ions' full charges lead. Unpaired electrons are tried where one of those states has a level for them. A listed state needn't be the defect's stable one anywhere in the gap, and at a high charge may include carriers that the host traps beside it. The supercell has 81 atoms, and its images lie 9.6 Å apart. There, at one mean-value k-point, away from Γ, VASP relaxed 132 defect structures with PBEsol, and then, with r²SCAN, each defect's best at each charge that it held. A relaxation stops, often at its first step in the second functional, once it is predicted to gain under 4 meV more in the first or 8 meV in the second, and that gain is counted. One that runs out of steps may have up to 50 meV left. The size correction (after Kumagai and Oba) uses a static permittivity of 8.4 to 8.6 by axis.", "A limit is the Fermi level at which the first of these native defects costs nothing, and says nothing of whether a dopant dissolves or is shallow.", "But for a few atoms, the crystal's cell is nearly 2 copies of a smaller one. The smaller cell's bands and phonon branches are folded into this one's zone, so a gap may be direct, or a state or mode lie at Γ, only by that folding.", "The remaining notes are on the crystal's structure and ground state.", "The gap in r²SCAN is typically 20 to 30% too narrow, by our tests."], "caution": "Some of these results are doubtful; see the notes after them.", "structure": {"cell": {"a": 5.656, "c": 27.116}, "sites": [["Zn", "3a", 0, 0, 0.0002], ["Al", "3a", 0, 0, 0.1185], ["Al", "3a", 0, 0, 0.3118], ["Al", "3a", 0, 0, 0.5001], ["Al", "3a", 0, 0, 0.6213], ["Al", "9b", 0.1615, 0.8385, 0.8895], ["Al", "9b", 0.1686, 0.8314, 0.3968], ["O", "3a", 0, 0, 0.1874], ["O", "3a", 0, 0, 0.4344], ["O", "3a", 0, 0, 0.6878], ["O", "3a", 0, 0, 0.9273], ["O", "9b", 0.1542, 0.8458, 0.2676], ["O", "9b", 0.165, 0.835, 0.7629], ["O", "9b", 0.166, 0.834, 0.5237], ["O", "9b", 0.1875, 0.8125, 0.0217]], "relaxed_in": "r²SCAN", "starting_structure": "a calculated one from the Materials Project"}, "values": {"host_band_gap_eV": 6.41, "p_type_limit_above_valence_band_eV": 2.49, "n_type_limit_below_conduction_band_eV": null, "growth_for_these_limits": "the best for each doping"}, "ground_state": {"method": "r²SCAN", "program": "our DFT code", "energy_above_hull_meV_per_atom": 29, "magnetic_order": "none"}, "notes_on_the_results": {"notes": ["Aligned by the mean electrostatic potential, HSE06's valence-band top lies 0.93 eV below r²SCAN's, and its conduction-band bottom 0.15 eV above r²SCAN's, whose gap is 5.33 eV with the supercell's settings. The chemical potentials are bounded by the crystal's competing phases, calculated in our DFT code with r²SCAN at 0 K, and by O₂ at 1000 K and 1 bar, with free energies from CODATA and the NIST-JANAF tables. Any lower form of its own formula is ignored. These energies put the crystal 29 meV per atom above its competing phases of other formulas, which is within the functional's error, so it is taken as level with them, which narrows the chemical potentials' range or fixes them.", "p-type limit: 2.49 eV, counted from the valence-band top into the gap. With the Fermi level there, Al on Zn (+) costs nothing. This is with chemical potentials, counted from the elements at 0 K, of −2.64 eV for Zn, −6.62 eV for Al and −1.10 eV for O, in equilibrium with O₂ gas at 1000 K and 1 bar, solid Al₂O₃ from the Materials Project and solid ZnAl₂O₄ from the Materials Project.", "In that growth, with the Fermi level at the valence-band top, the formation energies, in the order in which the donors would pin it, are −2.49 eV for Al on Zn (+), −5.78 eV for interstitial Al (3+), −3.74 eV for interstitial Zn (2+), −1.43 eV for the O vacancy (2+), −1.80 eV for Zn on O (4+), −1.65 eV for Al on O (4+, spin 1/2), −1.98 eV for Al on O (5+), −0.18 eV for Zn on O (3+, spin 1/2), 0.12 eV for Al on O (3+), 1.45 eV for Zn on O (2+), 1.61 eV for the O vacancy (+, spin 1/2), 4.12 eV for O on Zn (2+), 5.31 eV for Al on O (2+, spin 1/2), 4.66 eV for O on Zn (+, spin 1/2), 6.57 eV for O on Al (+), 6.74 eV for Zn on O (+, spin 1/2) and 11.49 eV for Al on O (+). For a lower form of Al on O (5+) there is only a rough estimate from PBEsol, by which it would pin the Fermi level later. Al on Zn (+) has 4 O at 1.79 to 1.82 Å, where Zn had 4 O at 1.93 to 1.98 Å.", "n-type limit: not settled, since a calculation gave no energy for interstitial O (2−), which might pin first. The structures that did settle put it at 2.74 eV or more, counted from the conduction-band bottom into the gap. With the Fermi level at that value, Zn on Al (−) costs nothing. This is with chemical potentials, counted from the elements at 0 K, of 0.00 eV for Zn, −2.67 eV for Al and −3.74 eV for O, in equilibrium with elemental Zn, solid Al₂O₃ from the Materials Project and solid ZnAl₂O₄ from the Materials Project.", "In that growth, with the Fermi level at the conduction-band bottom, the formation energies, in the order in which the acceptors would pin it, are −2.74 eV for Zn on Al (−), −4.48 eV for the Al vacancy (3−), −2.10 eV for the Zn vacancy (2−), −0.42 eV for O on Al (5−), 1.42 eV for O on Al (4−, spin 1/2), 1.62 eV for O on Zn (4−), 0.86 eV for the Al vacancy (2−, spin 1/2), 2.82 eV for O on Zn (3−, spin 1/2), 2.83 eV for O on Al (3−), 4.37 eV for O on Zn (2−), 9.07 eV for Zn on O (4−), 4.55 eV for O on Al (2−, spin 1/2), 8.25 eV for Zn on O (3−, spin 1/2), 3.13 eV for the Zn vacancy (−, spin 1/2), 11.37 eV for Al on O (3−), 7.85 eV for Zn on O (2−), 11.12 eV for Al on O (2−, spin 1/2), 7.42 eV for Zn on O (−, spin 1/2), 7.76 eV for O on Zn (−, spin 1/2), 8.89 eV for O on Al (−) and 10.73 eV for Al on O (−). Where a defect costs more at a greater charge, by these energies it never takes that charge with the Fermi level in the gap. For a lower form of O on Zn (4−) and a lower form of Al on O (−) there is only a rough estimate from PBEsol, by which each would pin the Fermi level later. Zn on Al (−) has 4 O at 1.96 to 1.99 Å, where Al had 4 O at 1.81 to 1.84 Å.", "HSE06 often falls short in a gap this wide. DD-RSH-CAM, a hybrid whose exact exchange follows the crystal's screening in r²SCAN, puts the band edges 8.5 eV apart, by our DFT code and without spin–orbit coupling. In oxides that is often 0.5 eV or more too wide. With its edges in place of HSE06's, the same defects would give a p-type limit of 4.05 eV. In our tests on four oxides and nitrides, published n-type limits lay within about 0.2 eV of DD-RSH-CAM's, and three p-type ones between the two hybrids'.", "O on Zn (4+), O on Zn (3+), O on Al (3+) and O on Al (2+) are left out, since each doesn't hold that charge here, and takes electrons from the valence band or from distant atoms. Whether a defect holds a charge was tested only in PBEsol or r²SCAN, so a state that is left out might be held with the Fermi level between r²SCAN's band edge and HSE06's. One of the runs for O on Al (5−) gave no usable energy, so a cheaper form may have been missed. A hole or an electron in a wide orbital that is made of a band's own states is taken to move with that band's edge from r²SCAN to HSE06. The formation energies above include that change, which is 0.93 eV for the Zn vacancy (−, spin 1/2) and 0.93 eV for the Al vacancy (2−, spin 1/2)."]}, "run_times": {"this_property": ["Our DFT code, r²SCAN single point (27 atoms, 32 k-points): 10 s on 4 vCPUs (Intel Xeon Platinum 8488C).", "Our DFT code, HSE06 single point with band energies (27 atoms, 25 k-points, bands at 1 k-point): 41 s on 16 vCPUs (AMD EPYC).", "Our DFT code, r²SCAN single point with band energies (27 atoms, 108 k-points, bands at 4 k-points): 18 s on 4 vCPUs (AMD EPYC).", "Our DFT code, r²SCAN DFPT Γ-point phonons, permittivity and Born charges with their ground state (27 atoms, 32 k-points, further k-points of its own for the field's response): 43 s on 16 vCPUs (AMD EPYC).", "pydefect, finite-size charge corrections, 168 runs: 1 to 3 s each on 4 vCPUs, summing to 5.9 min.", "Our DFT code, r²SCAN DFPT permittivity and Born charges with their ground state (27 atoms, 32 k-points, further k-points of its own for the field's response): 16 s on 16 vCPUs (AMD EPYC).", "Our DFT code, RPA@r²SCAN dielectric matrix at one q-point with its ground state (27 atoms, 4 k-points, 1,045 empty bands, 150 eV screening cutoff): 22 s on 16 vCPUs (AMD EPYC).", "Our DFT code, DD-RSH-CAM single point (27 atoms, 25 k-points): 37 s on 16 vCPUs (AMD EPYC).", "Our DFT code, DD-RSH-CAM's screened stand-in single point with band energies (27 atoms, 25 k-points, bands at 1 k-point): 44 s on 16 vCPUs (AMD EPYC).", "Its runs, timed or not, include those on the perfect crystal, and any on an element, but not those behind its hull of competing phases."]}}